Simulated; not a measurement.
{"formula": "PtSi3P2", "space_group": "P1", "property": "Seebeck coefficient against doping and temperature", "of": {"carriers": "electrons"}, "method": {"name": "Boltzmann equation at a constant relaxation time, on r²SCAN's bands with spin–orbit coupling", "program": "The DFT code and BoltzTraP2 26.3.1", "known_error": "In our tests on 18 doped crystals with gaps under 1 eV in r²SCAN, it missed 76 measured coefficients by 24 μV/K in the median, and nine in ten by under 100. Our checks add no k-points between the lines that a note describes, so a value can occasionally be off by several times what they show, above all where many bands cross near an edge, as in a supercell."}, "notes": ["Each mass is that of one parabolic band with as many electrons and the same conductivity or Seebeck coefficient. Those are of the electrons alone, and count the undoped crystal's own among them.", "The values without an axis are for grains of all orientations side by side. In so low a symmetry the axes are the conductivity's principal ones, which are found anew at each doping and temperature.", "While one sign of carrier conducts, the coefficient depends on how the relaxation time changes with energy, and not on its length. The second set of values has scattering in proportion to the density of states, which in doped crystals missed measurements by more, nearly always falling short, and sometimes had the wrong sign.", "Doping only moves the Fermi level in the static crystal's bands, which is crude at 10²¹ per cm³. Phonon drag and polarons are left out, and whether the crystal can be so doped or so heated isn't calculated."], "caution": "Some of these results are doubtful; see the notes after them.", "values": {"net_doping_per_cm3": [1e+18, 1e+19, 1e+20, 1e+21], "seebeck_coefficient_microvolt_per_K": {"300 K": [-368, -182, -62, -47], "600 K": [-474, -284, -140, -84], "900 K": [-338, -370, -214, -110]}, "seebeck_coefficient_with_scattering_by_density_of_states_microvolt_per_K": {"300 K": [-317, -135, -19, -8], "600 K": [-403, -210, -49, -5], "900 K": [-370, -265, -90, -9]}, "seebeck_coefficient_by_axis_microvolt_per_K": {"best conducting": {"300 K": [-371, -185, -64, -54], "600 K": [-475, -283, -129, -87], "900 K": [-428, -357, -190, -108]}, "second": {"300 K": [-361, -175, -49, -44], "600 K": [-452, -261, -107, -87], "900 K": [-152, -326, -206, -120]}, "third": {"300 K": [-370, -185, -95, -28], "600 K": [-568, -389, -290, -57], "900 K": [-396, -518, -304, -86]}}, "conductivity_over_relaxation_time_1e18_per_ohm_m_s": {"300 K": [0.11, 1.0, 8.9, 65], "600 K": [0.097, 0.95, 8.4, 61], "900 K": [0.15, 0.84, 7.6, 57]}, "conductivity_over_relaxation_time_by_axis_1e18_per_ohm_m_s": {"best conducting": {"300 K": [0.2, 1.9, 18, 95], "600 K": [0.18, 1.8, 16, 87], "900 K": [0.25, 1.5, 13, 79]}, "second": {"300 K": [0.11, 1.0, 7.5, 80], "600 K": [0.09, 0.86, 6.5, 76], "900 K": [0.14, 0.67, 5.5, 70]}, "third": {"300 K": [0.017, 0.17, 1.5, 21], "600 K": [0.019, 0.2, 2.7, 21], "900 K": [0.064, 0.34, 4.0, 20]}}, "undoped_seebeck_coefficient_microvolt_per_K": {"300 K": -241, "600 K": -153, "900 K": -134}, "undoped_seebeck_coefficient_with_scattering_by_density_of_states_microvolt_per_K": {"300 K": -586, "600 K": -430, "900 K": -321}, "undoped_seebeck_coefficient_by_axis_microvolt_per_K": {"best conducting": {"300 K": -311, "600 K": -415, "900 K": -313}, "second": {"300 K": -349, "600 K": 74, "900 K": 106}, "third": {"300 K": 465, "600 K": 152, "900 K": -153}}, "undoped_conductivity_over_relaxation_time_1e18_per_ohm_m_s": {"300 K": 2.4e-06, "600 K": 0.0059, "900 K": 0.11}, "undoped_conductivity_over_relaxation_time_by_axis_1e18_per_ohm_m_s": {"best conducting": {"300 K": 3.3e-06, "600 K": 0.0086, "900 K": 0.16}, "second": {"300 K": 3e-06, "600 K": 0.0073, "900 K": 0.13}, "third": {"300 K": 7.9e-07, "600 K": 0.002, "900 K": 0.052}}, "undoped_carriers_of_each_sign_per_cm3": {"300 K": 13000000000000.0, "600 K": 3.9e+16, "900 K": 8.7e+17}, "fermi_level_above_the_conduction_band_bottom_eV": {"300 K": [-0.04, 0.03, 0.18, 0.43], "600 K": [-0.15, -0.02, 0.15, 0.42], "900 K": [-0.26, -0.11, 0.1, 0.39]}, "conductivity_mass_in_electron_masses": {"300 K": [0.26, 0.27, 0.32, 0.43], "600 K": [0.29, 0.3, 0.34, 0.46], "900 K": [0.34, 0.34, 0.37, 0.5]}, "seebeck_mass_in_electron_masses": {"300 K": [0.37, 0.38, 0.45, 1.6], "600 K": [0.43, 0.45, 0.6, 1.5], "900 K": [0.6, 0.62, 0.78, 1.4]}, "highest_power_factor_over_relaxation_time_1e10_W_per_m_K2_s": {"300 K": 15, "600 K": 44, "900 K": 70}, "doping_at_that_power_factor_per_cm3": {"300 K": 7e+20, "600 K": 8e+20, "900 K": 8e+20}, "seebeck_coefficient_at_that_power_factor_microvolt_per_K": {"300 K": -56, "600 K": -91, "900 K": -120}, "with_a_coefficient_of_at_least_100_microvolt_per_K": {"highest_power_factor_over_relaxation_time_1e10_W_per_m_K2_s": {"300 K": 3.7, "600 K": 43}, "doping_at_that_power_factor_per_cm3": {"300 K": 2e+19, "600 K": 6e+20}, "seebeck_coefficient_at_that_power_factor_microvolt_per_K": {"300 K": -132, "600 K": -101}}, "gap_of_these_bands_eV": 0.68}, "structure": {"cell": {"a": 4.868, "b": 5.502, "c": 8.104, "alpha": 91.51, "beta": 93.48, "gamma": 108.03}, "sites": [["Pt", "1a", 0, 0, 0], ["Pt", "1a", 0.1471, 0.283, 0.442], ["Si", "1a", 0.2045, 0.7375, 0.8379], ["Si", "1a", 0.3245, 0.0389, 0.2457], ["Si", "1a", 0.5012, 0.3092, 0.6743], ["Si", "1a", 0.7083, 0.6155, 0.1107], ["Si", "1a", 0.8134, 0.2471, 0.1961], ["Si", "1a", 0.8156, 0.8932, 0.5152], ["P", "1a", 0.339, 0.403, 0.9203], ["P", "1a", 0.4431, 0.682, 0.3273], ["P", "1a", 0.6423, 0.9778, 0.7593], ["P", "1a", 0.9427, 0.5554, 0.6046]], "relaxed_in": "r²SCAN", "starting_structure": "a calculated one from the Materials Project"}, "ground_state": {"method": "r²SCAN", "program": "dft", "energy_above_hull_meV_per_atom": 0, "magnetic_order": "none"}, "notes_on_the_results": {"notes": ["The undoped crystal's own electrons and holes change the coefficient by 10 μV/K or more up to 10¹⁸ per cm³ at 900 K, and the second set's often at heavier doping and lower temperature too. Those values hang on the gap, and on giving electrons and holes the same relaxation time. r²SCAN usually makes a gap too narrow. HSE06 gives these bands a gap of 1.00 eV.", "The bands have a gap of 0.68 eV, against a gap of 0.71 eV without spin–orbit coupling.", "Within 0.3 eV of their bottom, the conduction bands have minima at Γ (one valley) and at a point near k = (0.36, 0.03, −0.29) (2 valleys, with one spin, 0.28 eV higher). Here k is in the reciprocal axes of the conventional cell. Valleys with a barrier of under 15 meV between them count as one. Where the coupling parts the spins, a valley that is named for a point may lie beside it. Where two bands cross, the interpolation can make the crossing look like a valley.", "The sums count the calculated bands' states within 1.2 eV of the band edges, with BoltzTraP2's limit on the Fermi function's argument (fd._FD_XMAX) set to 60. For the second set, our script finds the mean squared velocity at each energy in bins of 0.005 meV, on up to eight randomly shifted k-meshes.", "BoltzTraP2 interpolated the bands from 2,532 k-points that symmetry leaves distinct, and misses further points near the edges by about 1 meV. The crystal's lattice planes lie up to 8.1 Å apart, so each k-point near a band edge was put on a line of 16 across the zone, at right angles to those planes. As a check, the sums were repeated with lines of half as many, and with a Fourier series that is smoother from one line to the next, each time with other random shifts. That changes the given tables of Seebeck coefficients and conductivities by 3% or less, with a coefficient's size taken as at least 86 μV/K and at most 500.", "The undoped values hang on the gap, and the coefficient above all on the assumption that electrons and holes have the same relaxation time. At 300 and 600 K they hold only for a perfect crystal, since a real one's defects can outnumber so few carriers.", "The highest power factor is sought among the dopings of 10¹⁷ to 10²¹ per cm³ that give the coefficient the carriers' own sign, and leave the Fermi level within 0.5 eV of the gap. At 300 and 600 K its coefficient is under 100 μV/K in size, so the carriers' own conduction of heat would leave a poor thermoelectric.", "The remaining notes are on the crystal's structure and ground state.", "At its size, the gap in r²SCAN is typically 20 to 40% too narrow, by our tests, and can be under half the real one."]}, "run_times": {"this_property": ["r²SCAN+SOC single point with band energies, 11 runs (12 atoms, 100 k-points): from 41 s (bands at 98 k-points) to 3.8 min (bands at 238 k-points) on 16 vCPUs, summing to 22 min.", "BoltzTraP2, band interpolation and Boltzmann transport, 3 runs (12 atoms, 12 bands): from 47 s (2,008 irreducible k-points) to 66 s (2,532 irreducible k-points) on 4 vCPUs (AMD EPYC), summing to 2.9 min.", "BoltzTraP2, band interpolation and search for valleys (12 atoms, 12 bands, 641 irreducible k-points): 9 s on 4 vCPUs (AMD EPYC).", "Together these used 6.0 vCPU-hours."]}}